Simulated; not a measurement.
{"series": "interstitial H in a stack of orthorhombic Hf₀.₅Zr₀.₅O₂(100) on amorphous SiO₂, by its depth at interface 1, orthorhombic Hf₀.₅Zr₀.₅O₂(100) under amorphous SiO₂", "what_changes": "its depth, and with it the local bonds and strain, and the potential of any built-in field, which in a glass is an accident of this small cell", "about": "These values are gathered from the members' own records, and the series may have further members that aren't given here. A pair of members is compared in the methods that have both. The methods disagree on it if two put it in opposite orders, each by more than any stated margin, and it's otherwise too close to tell if one is within that margin. Signs are counted likewise. A percentage is null where the mean size is within the margin. Agreement between methods doesn't show that they're right.", "quantities": [{"quantity": "the formation energy of charge 0, in eV, with atoms exchanged with their elements", "methods_and_checks": ["Plane-wave PAW DFT, with waves that fade out about a cutoff of 510 eV and end at 561, the one k-point (¼, ¼, ¼) and 0.01 eV of Gaussian smearing. The meta-GGA r²SCAN and the screened hybrid HSE06 each relaxed all the atoms, at a fixed lattice. Each cell is a periodic stack of 200 to 350 atoms or so, and a charge's images are corrected for in a model of layered dielectrics. Each charge has the lowest form that a search found near that site with the charge kept at the defect. Where a level lies outside the stack's gap, one of its charges is only metastable, and may lie several eV over a form that gives its carrier to the bands. A layer's band edges are calculated apart, in the same functional on a k-mesh, and lined up by the potential at its inner atoms. They are the bulk material's, and lack a thin layer's confinement, though a monolayer's are those of the lone sheet. A crystal's have r²SCAN's shift from spin–orbit coupling, which nothing else has, and a glass's lie in the tails of its bands. Against 10 measured levels of dangling bonds at Si and SiC under SiO₂, HSE06 was 0.58 eV off on average (28% of the gap). That failed our check, as it did no better between like cases than predicting no change. On Si its +1/0 levels were on average 0.31 eV too low (28%), and its 0/−1 levels 0.13 eV too high (12%). On SiC those of a C adatom over a second-layer C, which may not be the measured centre, were 2.01 eV too high (62%). Against 46 measured levels of main-group defects in bulk crystals, placed in the middle of such stacks' channels, HSE06 gave a value for 43, and was 0.13 eV off on average (7% of the gap). That missed our marks, but beat predicting no change between like cases. Against 24 measured levels of transition metals placed likewise, HSE06 was 0.18 eV off on average (13% of the gap). That passed our check. Against 9 measured levels in insulators, which are less surely assigned, HSE06 gave a value for 7, and was 0.54 eV off on average (8% of the insulator's calculated gap), mostly too low. That missed our marks, but beat predicting no change between like cases. Against 36 measured valence offsets at insulators, HSE06 was 0.73 eV off on average (36% of their size), mostly too low. That missed our marks, but beat predicting no change between like cases. HSE06's isotropic hyperfine couplings were a median of 22% from 9 measured ones. That missed our marks, but beat predicting no change between like cases."], "members": [{"member": "6.2 Å into the orthorhombic Hf₀.₅Zr₀.₅O₂ from interface 2, orthorhombic Hf₀.₅Zr₀.₅O₂(100) over amorphous SiO₂ (started beside O57)", "note": "In charge −1 the atoms ended in different forms in HSE06 and r²SCAN, so part of their difference is one of structure. In HSE06's charge 0 the H is no atom or hydride, but still a proton on an anion, and each electron beyond charge +1 lies on the stack's own atoms beside it.", "HSE06": 2.52, "HISS": 2.68, "r²SCAN": 2.46}, {"member": "4.1 Å into the orthorhombic Hf₀.₅Zr₀.₅O₂ from interface 1, orthorhombic Hf₀.₅Zr₀.₅O₂(100) under amorphous SiO₂ (started beside O98)", "note": "In HSE06's charge 0 the H is no atom or hydride, but still a proton on an anion, and each electron beyond charge +1 lies on the stack's own atoms beside it.", "HSE06": 2.44, "HISS": 2.59, "r²SCAN": 2.41}, {"member": "2.3 Å into the orthorhombic Hf₀.₅Zr₀.₅O₂ from interface 1, orthorhombic Hf₀.₅Zr₀.₅O₂(100) under amorphous SiO₂ (started beside O121)", "note": "In HSE06's charge 0 the H is no atom or hydride, but still a proton on an anion, and each electron beyond charge +1 lies on the stack's own atoms beside it.", "HSE06": 2.55, "HISS": 2.6, "r²SCAN": 2.6}, {"member": "0.9 Å into the amorphous SiO₂ from interface 1, orthorhombic Hf₀.₅Zr₀.₅O₂(100) under amorphous SiO₂ (started beside O233)", "note": "In HSE06's charge 0 the H is no atom or hydride, but still a proton on an anion, and each electron beyond charge +1 lies on the stack's own atoms beside it.", "HSE06": 1.77, "HISS": 1.78, "r²SCAN": 1.8}, {"member": "1.8 Å into the amorphous SiO₂ from interface 1, orthorhombic Hf₀.₅Zr₀.₅O₂(100) under amorphous SiO₂ (started beside O145)", "note": "In HSE06's charge 0 the H is no atom or hydride, but still a proton on an anion, and each electron beyond charge +1 lies on the stack's own atoms beside it.", "HSE06": 1.67, "HISS": 1.7, "r²SCAN": 1.69}, {"member": "1.8 Å into the amorphous SiO₂ from interface 1, orthorhombic Hf₀.₅Zr₀.₅O₂(100) under amorphous SiO₂ (started beside O254)", "note": "In HSE06's charge 0 the H is no atom or hydride, but still a proton on an anion, and each electron beyond charge +1 lies on the stack's own atoms beside it.", "HSE06": 1.67, "HISS": 1.7, "r²SCAN": 1.69}, {"member": "6.4 Å into the amorphous SiO₂ from interface 1, orthorhombic Hf₀.₅Zr₀.₅O₂(100) under amorphous SiO₂ (started beside O149)", "note": "In HSE06's charge 0 the H is no atom or hydride, but still a proton on an anion, and each electron beyond charge +1 lies on the stack's own atoms beside it.", "HSE06": 2.29, "HISS": 2.39, "r²SCAN": 2.2}], "agreement": {"margin": 0.05, "all methods": {"on_each_member's_sign": {"agree": 7, "disagree": 0}, "on_each_pair's_order": {"agree": 17, "disagree": 1, "too_close_to_tell": 3}}, "HISS against HSE06": {"on_each_member's_sign": {"agree": 7, "disagree": 0}, "on_each_pair's_order": {"agree": 18, "disagree": 0, "too_close_to_tell": 3}, "mean_difference": 0.0757, "mean_absolute_difference_as_percent_of_the_mean_size": 3.6, "mean_absolute_difference_in_changes_between_members_as_percent_of_their_mean_size": 15.2}, "r²SCAN against HSE06": {"on_each_member's_sign": {"agree": 7, "disagree": 0}, "on_each_pair's_order": {"agree": 18, "disagree": 0, "too_close_to_tell": 3}, "mean_difference": -0.00857, "mean_absolute_difference_as_percent_of_the_mean_size": 2.0, "mean_absolute_difference_in_changes_between_members_as_percent_of_their_mean_size": 13.0}}}, {"quantity": "the level 0/−1, in eV over the valence edge of orthorhombic Hf₀.₅Zr₀.₅O₂", "methods_and_checks": ["Plane-wave PAW DFT, with waves that fade out about a cutoff of 510 eV and end at 561, the one k-point (¼, ¼, ¼) and 0.01 eV of Gaussian smearing. The meta-GGA r²SCAN and the screened hybrid HSE06 each relaxed all the atoms, at a fixed lattice. Each cell is a periodic stack of 200 to 350 atoms or so, and a charge's images are corrected for in a model of layered dielectrics. Each charge has the lowest form that a search found near that site with the charge kept at the defect. Where a level lies outside the stack's gap, one of its charges is only metastable, and may lie several eV over a form that gives its carrier to the bands. A layer's band edges are calculated apart, in the same functional on a k-mesh, and lined up by the potential at its inner atoms. They are the bulk material's, and lack a thin layer's confinement, though a monolayer's are those of the lone sheet. A crystal's have r²SCAN's shift from spin–orbit coupling, which nothing else has, and a glass's lie in the tails of its bands. Against 10 measured levels of dangling bonds at Si and SiC under SiO₂, HSE06 was 0.58 eV off on average (28% of the gap). That failed our check, as it did no better between like cases than predicting no change. On Si its +1/0 levels were on average 0.31 eV too low (28%), and its 0/−1 levels 0.13 eV too high (12%). On SiC those of a C adatom over a second-layer C, which may not be the measured centre, were 2.01 eV too high (62%). Against 46 measured levels of main-group defects in bulk crystals, placed in the middle of such stacks' channels, HSE06 gave a value for 43, and was 0.13 eV off on average (7% of the gap). That missed our marks, but beat predicting no change between like cases. Against 24 measured levels of transition metals placed likewise, HSE06 was 0.18 eV off on average (13% of the gap). That passed our check. Against 9 measured levels in insulators, which are less surely assigned, HSE06 gave a value for 7, and was 0.54 eV off on average (8% of the insulator's calculated gap), mostly too low. That missed our marks, but beat predicting no change between like cases. Against 36 measured valence offsets at insulators, HSE06 was 0.73 eV off on average (36% of their size), mostly too low. That missed our marks, but beat predicting no change between like cases. HSE06's isotropic hyperfine couplings were a median of 22% from 9 measured ones. That missed our marks, but beat predicting no change between like cases."], "members": [{"member": "in charge 0, 6.2 Å into the orthorhombic Hf₀.₅Zr₀.₅O₂ from interface 2, orthorhombic Hf₀.₅Zr₀.₅O₂(100) over amorphous SiO₂; in charge −1, 6.1 Å into the orthorhombic Hf₀.₅Zr₀.₅O₂ from interface 1, orthorhombic Hf₀.₅Zr₀.₅O₂(100) under amorphous SiO₂ (started beside O57)", "note": "In HSE06 these two charges are never the lowest together. In charge −1 the atoms ended in different forms in HSE06 and r²SCAN, so part of their difference is one of structure. In HSE06's charge 0 the H is no atom or hydride, but still a proton on an anion, and each electron beyond charge +1 lies on the stack's own atoms beside it.", "HSE06": 2.5, "HISS": 3.05, "TASK": 1.93, "r²SCAN": 1.71}, {"member": "in charge 0, 4.1 Å into the orthorhombic Hf₀.₅Zr₀.₅O₂ from interface 1, orthorhombic Hf₀.₅Zr₀.₅O₂(100) under amorphous SiO₂; in charge −1, 4.2 Å into the orthorhombic Hf₀.₅Zr₀.₅O₂ from interface 1, orthorhombic Hf₀.₅Zr₀.₅O₂(100) under amorphous SiO₂ (started beside O98)", "note": "In HSE06 these two charges are never the lowest together. In HSE06's charge 0 the H is no atom or hydride, but still a proton on an anion, and each electron beyond charge +1 lies on the stack's own atoms beside it.", "HSE06": 2.64, "HISS": 3.2, "TASK": 1.96, "r²SCAN": 1.8}, {"member": "in charge 0, 2.3 Å into the orthorhombic Hf₀.₅Zr₀.₅O₂ from interface 1, orthorhombic Hf₀.₅Zr₀.₅O₂(100) under amorphous SiO₂; in charge −1, 0.7 Å into the amorphous SiO₂ from interface 1, orthorhombic Hf₀.₅Zr₀.₅O₂(100) under amorphous SiO₂ (started beside O121)", "note": "In HSE06 these two charges are never the lowest together. In HSE06's charge 0 the H is no atom or hydride, but still a proton on an anion, and each electron beyond charge +1 lies on the stack's own atoms beside it.", "HSE06": 1.75, "HISS": 2.37, "TASK": 0.78, "r²SCAN": 0.82}, {"member": "in charge 0, 0.9 Å into the amorphous SiO₂ from interface 1, orthorhombic Hf₀.₅Zr₀.₅O₂(100) under amorphous SiO₂; in charge −1, 0.7 Å into the amorphous SiO₂ from interface 1, orthorhombic Hf₀.₅Zr₀.₅O₂(100) under amorphous SiO₂ (started beside O233)", "note": "In HSE06 these two charges are never the lowest together. In HSE06's charge 0 the H is no atom or hydride, but still a proton on an anion, and each electron beyond charge +1 lies on the stack's own atoms beside it.", "HSE06": 2.56, "HISS": 3.23, "TASK": 1.55, "r²SCAN": 1.66}, {"member": "in charge 0, 1.8 Å into the amorphous SiO₂ from interface 1, orthorhombic Hf₀.₅Zr₀.₅O₂(100) under amorphous SiO₂; in charge −1, 0.7 Å into the amorphous SiO₂ from interface 1, orthorhombic Hf₀.₅Zr₀.₅O₂(100) under amorphous SiO₂ (started beside O254)", "note": "In HSE06 these two charges are never the lowest together. In HSE06's charge 0 the H is no atom or hydride, but still a proton on an anion, and each electron beyond charge +1 lies on the stack's own atoms beside it.", "HSE06": 2.67, "HISS": 3.31, "TASK": 1.83, "r²SCAN": 1.76}, {"member": "in charge 0, 1.8 Å into the amorphous SiO₂ from interface 1, orthorhombic Hf₀.₅Zr₀.₅O₂(100) under amorphous SiO₂; in charge −1, 2.5 Å into the amorphous SiO₂ from interface 1, orthorhombic Hf₀.₅Zr₀.₅O₂(100) under amorphous SiO₂ (started beside O145)", "note": "In HSE06 these two charges are never the lowest together. In HSE06's charge 0 the H is no atom or hydride, but still a proton on an anion, and each electron beyond charge +1 lies on the stack's own atoms beside it.", "HSE06": 2.34, "HISS": 2.97, "TASK": 1.22, "r²SCAN": 1.43}, {"member": "in charge 0, 6.4 Å into the amorphous SiO₂ from interface 1, orthorhombic Hf₀.₅Zr₀.₅O₂(100) under amorphous SiO₂; in charge −1, 4.8 Å into the amorphous SiO₂ from interface 2, orthorhombic Hf₀.₅Zr₀.₅O₂(100) over amorphous SiO₂ (started beside O149)", "note": "In HSE06 these two charges are never the lowest together. In HSE06's charge 0 the H is no atom or hydride, but still a proton on an anion, and each electron beyond charge +1 lies on the stack's own atoms beside it.", "HSE06": 3.8, "HISS": 4.56, "TASK": 3.39, "r²SCAN": 3.03}], "agreement": {"margin": 0.05, "HISS against HSE06": {"on_each_member's_sign": {"agree": 7, "disagree": 0}, "on_each_pair's_order": {"agree": 19, "disagree": 0, "too_close_to_tell": 2}, "mean_difference": 0.633, "mean_absolute_difference_as_percent_of_the_mean_size": 24.3, "mean_absolute_difference_in_changes_between_members_as_percent_of_their_mean_size": 12.5}, "TASK against HSE06": {"on_each_member's_sign": {"agree": 7, "disagree": 0}, "on_each_pair's_order": {"agree": 17, "disagree": 2, "too_close_to_tell": 2}, "mean_difference": -0.8, "mean_absolute_difference_as_percent_of_the_mean_size": 30.7, "mean_absolute_difference_in_changes_between_members_as_percent_of_their_mean_size": 47.5}, "r²SCAN against HSE06": {"on_each_member's_sign": {"agree": 7, "disagree": 0}, "on_each_pair's_order": {"agree": 18, "disagree": 0, "too_close_to_tell": 3}, "mean_difference": -0.864, "mean_absolute_difference_as_percent_of_the_mean_size": 33.1, "mean_absolute_difference_in_changes_between_members_as_percent_of_their_mean_size": 11.4}}}, {"quantity": "the formation energy of charge −1, in eV, with atoms exchanged with their elements and the Fermi level at the valence edge of orthorhombic Hf₀.₅Zr₀.₅O₂", "methods_and_checks": ["Plane-wave PAW DFT, with waves that fade out about a cutoff of 510 eV and end at 561, the one k-point (¼, ¼, ¼) and 0.01 eV of Gaussian smearing. The meta-GGA r²SCAN and the screened hybrid HSE06 each relaxed all the atoms, at a fixed lattice. Each cell is a periodic stack of 200 to 350 atoms or so, and a charge's images are corrected for in a model of layered dielectrics. Each charge has the lowest form that a search found near that site with the charge kept at the defect. Where a level lies outside the stack's gap, one of its charges is only metastable, and may lie several eV over a form that gives its carrier to the bands. A layer's band edges are calculated apart, in the same functional on a k-mesh, and lined up by the potential at its inner atoms. They are the bulk material's, and lack a thin layer's confinement, though a monolayer's are those of the lone sheet. A crystal's have r²SCAN's shift from spin–orbit coupling, which nothing else has, and a glass's lie in the tails of its bands. Against 10 measured levels of dangling bonds at Si and SiC under SiO₂, HSE06 was 0.58 eV off on average (28% of the gap). That failed our check, as it did no better between like cases than predicting no change. On Si its +1/0 levels were on average 0.31 eV too low (28%), and its 0/−1 levels 0.13 eV too high (12%). On SiC those of a C adatom over a second-layer C, which may not be the measured centre, were 2.01 eV too high (62%). Against 46 measured levels of main-group defects in bulk crystals, placed in the middle of such stacks' channels, HSE06 gave a value for 43, and was 0.13 eV off on average (7% of the gap). That missed our marks, but beat predicting no change between like cases. Against 24 measured levels of transition metals placed likewise, HSE06 was 0.18 eV off on average (13% of the gap). That passed our check. Against 9 measured levels in insulators, which are less surely assigned, HSE06 gave a value for 7, and was 0.54 eV off on average (8% of the insulator's calculated gap), mostly too low. That missed our marks, but beat predicting no change between like cases. Against 36 measured valence offsets at insulators, HSE06 was 0.73 eV off on average (36% of their size), mostly too low. That missed our marks, but beat predicting no change between like cases. HSE06's isotropic hyperfine couplings were a median of 22% from 9 measured ones. That missed our marks, but beat predicting no change between like cases."], "members": [{"member": "6.1 Å into the orthorhombic Hf₀.₅Zr₀.₅O₂ from interface 1, orthorhombic Hf₀.₅Zr₀.₅O₂(100) under amorphous SiO₂ (started beside O57)", "note": "In charge −1 the atoms ended in different forms in HSE06 and r²SCAN, so part of their difference is one of structure. In HSE06's charge 0 the H is no atom or hydride, but still a proton on an anion, and each electron beyond charge +1 lies on the stack's own atoms beside it.", "HSE06": 5.02, "HISS": 5.73, "r²SCAN": 4.17}, {"member": "4.2 Å into the orthorhombic Hf₀.₅Zr₀.₅O₂ from interface 1, orthorhombic Hf₀.₅Zr₀.₅O₂(100) under amorphous SiO₂ (started beside O98)", "note": "In HSE06's charge 0 the H is no atom or hydride, but still a proton on an anion, and each electron beyond charge +1 lies on the stack's own atoms beside it.", "HSE06": 5.08, "HISS": 5.79, "r²SCAN": 4.21}, {"member": "0.7 Å into the amorphous SiO₂ from interface 1, orthorhombic Hf₀.₅Zr₀.₅O₂(100) under amorphous SiO₂ (started beside O121)", "note": "In HSE06's charge 0 the H is no atom or hydride, but still a proton on an anion, and each electron beyond charge +1 lies on the stack's own atoms beside it.", "HSE06": 4.3, "HISS": 4.97, "r²SCAN": 3.42}, {"member": "0.7 Å into the amorphous SiO₂ from interface 1, orthorhombic Hf₀.₅Zr₀.₅O₂(100) under amorphous SiO₂ (started beside O254)", "note": "In HSE06's charge 0 the H is no atom or hydride, but still a proton on an anion, and each electron beyond charge +1 lies on the stack's own atoms beside it.", "HSE06": 4.34, "HISS": 5.01, "r²SCAN": 3.46}, {"member": "0.7 Å into the amorphous SiO₂ from interface 1, orthorhombic Hf₀.₅Zr₀.₅O₂(100) under amorphous SiO₂ (started beside O233)", "note": "In HSE06's charge 0 the H is no atom or hydride, but still a proton on an anion, and each electron beyond charge +1 lies on the stack's own atoms beside it.", "HSE06": 4.33, "HISS": 5.01, "r²SCAN": 3.45}, {"member": "2.5 Å into the amorphous SiO₂ from interface 1, orthorhombic Hf₀.₅Zr₀.₅O₂(100) under amorphous SiO₂ (started beside O145)", "note": "In HSE06's charge 0 the H is no atom or hydride, but still a proton on an anion, and each electron beyond charge +1 lies on the stack's own atoms beside it.", "HSE06": 4.0, "HISS": 4.67, "r²SCAN": 3.12}, {"member": "4.8 Å into the amorphous SiO₂ from interface 2, orthorhombic Hf₀.₅Zr₀.₅O₂(100) over amorphous SiO₂ (started beside O149)", "note": "In HSE06's charge 0 the H is no atom or hydride, but still a proton on an anion, and each electron beyond charge +1 lies on the stack's own atoms beside it.", "HSE06": 6.1, "HISS": 6.95, "r²SCAN": 5.23}], "agreement": {"margin": 0.05, "all methods": {"on_each_member's_sign": {"agree": 7, "disagree": 0}, "on_each_pair's_order": {"agree": 17, "disagree": 0, "too_close_to_tell": 4}}, "HISS against HSE06": {"on_each_member's_sign": {"agree": 7, "disagree": 0}, "on_each_pair's_order": {"agree": 18, "disagree": 0, "too_close_to_tell": 3}, "mean_difference": 0.709, "mean_absolute_difference_as_percent_of_the_mean_size": 15.0, "mean_absolute_difference_in_changes_between_members_as_percent_of_their_mean_size": 7.7}, "r²SCAN against HSE06": {"on_each_member's_sign": {"agree": 7, "disagree": 0}, "on_each_pair's_order": {"agree": 17, "disagree": 0, "too_close_to_tell": 4}, "mean_difference": -0.873, "mean_absolute_difference_as_percent_of_the_mean_size": 18.4, "mean_absolute_difference_in_changes_between_members_as_percent_of_their_mean_size": 1.4}}}, {"quantity": "the level +1/0, in eV over the valence edge of orthorhombic Hf₀.₅Zr₀.₅O₂", "methods_and_checks": ["Plane-wave PAW DFT, with waves that fade out about a cutoff of 510 eV and end at 561, the one k-point (¼, ¼, ¼) and 0.01 eV of Gaussian smearing. The meta-GGA r²SCAN and the screened hybrid HSE06 each relaxed all the atoms, at a fixed lattice. Each cell is a periodic stack of 200 to 350 atoms or so, and a charge's images are corrected for in a model of layered dielectrics. Each charge has the lowest form that a search found near that site with the charge kept at the defect. Where a level lies outside the stack's gap, one of its charges is only metastable, and may lie several eV over a form that gives its carrier to the bands. A layer's band edges are calculated apart, in the same functional on a k-mesh, and lined up by the potential at its inner atoms. They are the bulk material's, and lack a thin layer's confinement, though a monolayer's are those of the lone sheet. A crystal's have r²SCAN's shift from spin–orbit coupling, which nothing else has, and a glass's lie in the tails of its bands. Against 10 measured levels of dangling bonds at Si and SiC under SiO₂, HSE06 was 0.58 eV off on average (28% of the gap). That failed our check, as it did no better between like cases than predicting no change. On Si its +1/0 levels were on average 0.31 eV too low (28%), and its 0/−1 levels 0.13 eV too high (12%). On SiC those of a C adatom over a second-layer C, which may not be the measured centre, were 2.01 eV too high (62%). Against 46 measured levels of main-group defects in bulk crystals, placed in the middle of such stacks' channels, HSE06 gave a value for 43, and was 0.13 eV off on average (7% of the gap). That missed our marks, but beat predicting no change between like cases. Against 24 measured levels of transition metals placed likewise, HSE06 was 0.18 eV off on average (13% of the gap). That passed our check. Against 9 measured levels in insulators, which are less surely assigned, HSE06 gave a value for 7, and was 0.54 eV off on average (8% of the insulator's calculated gap), mostly too low. That missed our marks, but beat predicting no change between like cases. Against 36 measured valence offsets at insulators, HSE06 was 0.73 eV off on average (36% of their size), mostly too low. That missed our marks, but beat predicting no change between like cases. HSE06's isotropic hyperfine couplings were a median of 22% from 9 measured ones. That missed our marks, but beat predicting no change between like cases."], "members": [{"member": "in charge +1, 4.1 Å into the orthorhombic Hf₀.₅Zr₀.₅O₂ from interface 1, orthorhombic Hf₀.₅Zr₀.₅O₂(100) under amorphous SiO₂; in charge 0, 6.2 Å into the orthorhombic Hf₀.₅Zr₀.₅O₂ from interface 2, orthorhombic Hf₀.₅Zr₀.₅O₂(100) over amorphous SiO₂ (started beside O57)", "note": "In HSE06 these two charges are never the lowest together. In charge −1 the atoms ended in different forms in HSE06 and r²SCAN, so part of their difference is one of structure. In HSE06's charge 0 the H is no atom or hydride, but still a proton on an anion, and each electron beyond charge +1 lies on the stack's own atoms beside it.", "HSE06": 5.3, "HISS": 6.07, "TASK": 4.84, "r²SCAN": 4.4}, {"member": "in charge +1, 3.9 Å into the orthorhombic Hf₀.₅Zr₀.₅O₂ from interface 1, orthorhombic Hf₀.₅Zr₀.₅O₂(100) under amorphous SiO₂; in charge 0, 4.1 Å into the orthorhombic Hf₀.₅Zr₀.₅O₂ from interface 1, orthorhombic Hf₀.₅Zr₀.₅O₂(100) under amorphous SiO₂ (started beside O98)", "note": "In HSE06 these two charges are never the lowest together. In HSE06's charge 0 the H is no atom or hydride, but still a proton on an anion, and each electron beyond charge +1 lies on the stack's own atoms beside it.", "HSE06": 5.18, "HISS": 5.93, "TASK": 4.84, "r²SCAN": 4.33}, {"member": "in charge +1, 0.8 Å into the orthorhombic Hf₀.₅Zr₀.₅O₂ from interface 1, orthorhombic Hf₀.₅Zr₀.₅O₂(100) under amorphous SiO₂; in charge 0, 2.3 Å into the orthorhombic Hf₀.₅Zr₀.₅O₂ from interface 1, orthorhombic Hf₀.₅Zr₀.₅O₂(100) under amorphous SiO₂ (started beside O121)", "note": "In HSE06 these two charges are never the lowest together. In HSE06's charge 0 the H is no atom or hydride, but still a proton on an anion, and each electron beyond charge +1 lies on the stack's own atoms beside it.", "HSE06": 5.23, "HISS": 5.92, "TASK": 4.94, "r²SCAN": 4.47}, {"member": "in charge +1, 1.4 Å into the amorphous SiO₂ from interface 1, orthorhombic Hf₀.₅Zr₀.₅O₂(100) under amorphous SiO₂; in charge 0, 0.9 Å into the amorphous SiO₂ from interface 1, orthorhombic Hf₀.₅Zr₀.₅O₂(100) under amorphous SiO₂ (started beside O233)", "note": "In HSE06 these two charges are never the lowest together. In HSE06's charge 0 the H is no atom or hydride, but still a proton on an anion, and each electron beyond charge +1 lies on the stack's own atoms beside it.", "HSE06": 5.52, "HISS": 6.23, "TASK": 5.18, "r²SCAN": 4.71}, {"member": "in charge +1, 0.7 Å into the amorphous SiO₂ from interface 1, orthorhombic Hf₀.₅Zr₀.₅O₂(100) under amorphous SiO₂; in charge 0, 1.8 Å into the amorphous SiO₂ from interface 1, orthorhombic Hf₀.₅Zr₀.₅O₂(100) under amorphous SiO₂ (started beside O254)", "note": "In HSE06 these two charges are never the lowest together. In HSE06's charge 0 the H is no atom or hydride, but still a proton on an anion, and each electron beyond charge +1 lies on the stack's own atoms beside it.", "HSE06": 5.51, "HISS": 6.29, "TASK": 5.05, "r²SCAN": 4.67}, {"member": "in charge +1, 1.4 Å into the amorphous SiO₂ from interface 1, orthorhombic Hf₀.₅Zr₀.₅O₂(100) under amorphous SiO₂; in charge 0, 1.8 Å into the amorphous SiO₂ from interface 1, orthorhombic Hf₀.₅Zr₀.₅O₂(100) under amorphous SiO₂ (started beside O145)", "note": "In HSE06 these two charges are never the lowest together. In HSE06's charge 0 the H is no atom or hydride, but still a proton on an anion, and each electron beyond charge +1 lies on the stack's own atoms beside it.", "HSE06": 5.05, "HISS": 5.74, "TASK": 4.67, "r²SCAN": 4.25}, {"member": "in charge +1, 6.4 Å into the amorphous SiO₂ from interface 1, orthorhombic Hf₀.₅Zr₀.₅O₂(100) under amorphous SiO₂; in charge 0, 6.4 Å into the amorphous SiO₂ from interface 1, orthorhombic Hf₀.₅Zr₀.₅O₂(100) under amorphous SiO₂ (started beside O149)", "note": "In HSE06 these two charges are never the lowest together. In HSE06's charge 0 the H is no atom or hydride, but still a proton on an anion, and each electron beyond charge +1 lies on the stack's own atoms beside it.", "HSE06": 4.76, "HISS": 5.52, "TASK": 3.84, "r²SCAN": 3.86}], "agreement": {"margin": 0.05, "HISS against HSE06": {"on_each_member's_sign": {"agree": 7, "disagree": 0}, "on_each_pair's_order": {"agree": 19, "disagree": 0, "too_close_to_tell": 2}, "mean_difference": 0.736, "mean_absolute_difference_as_percent_of_the_mean_size": 14.1, "mean_absolute_difference_in_changes_between_members_as_percent_of_their_mean_size": 14.5}, "TASK against HSE06": {"on_each_member's_sign": {"agree": 7, "disagree": 0}, "on_each_pair's_order": {"agree": 17, "disagree": 1, "too_close_to_tell": 3}, "mean_difference": -0.456, "mean_absolute_difference_as_percent_of_the_mean_size": 8.7, "mean_absolute_difference_in_changes_between_members_as_percent_of_their_mean_size": 67.8}, "r²SCAN against HSE06": {"on_each_member's_sign": {"agree": 7, "disagree": 0}, "on_each_pair's_order": {"agree": 18, "disagree": 1, "too_close_to_tell": 2}, "mean_difference": -0.837, "mean_absolute_difference_as_percent_of_the_mean_size": 16.0, "mean_absolute_difference_in_changes_between_members_as_percent_of_their_mean_size": 19.9}}}, {"quantity": "the level +1/−1, in eV over the valence edge of orthorhombic Hf₀.₅Zr₀.₅O₂", "methods_and_checks": ["Plane-wave PAW DFT, with waves that fade out about a cutoff of 510 eV and end at 561, the one k-point (¼, ¼, ¼) and 0.01 eV of Gaussian smearing. The meta-GGA r²SCAN and the screened hybrid HSE06 each relaxed all the atoms, at a fixed lattice. Each cell is a periodic stack of 200 to 350 atoms or so, and a charge's images are corrected for in a model of layered dielectrics. Each charge has the lowest form that a search found near that site with the charge kept at the defect. Where a level lies outside the stack's gap, one of its charges is only metastable, and may lie several eV over a form that gives its carrier to the bands. A layer's band edges are calculated apart, in the same functional on a k-mesh, and lined up by the potential at its inner atoms. They are the bulk material's, and lack a thin layer's confinement, though a monolayer's are those of the lone sheet. A crystal's have r²SCAN's shift from spin–orbit coupling, which nothing else has, and a glass's lie in the tails of its bands. Against 10 measured levels of dangling bonds at Si and SiC under SiO₂, HSE06 was 0.58 eV off on average (28% of the gap). That failed our check, as it did no better between like cases than predicting no change. On Si its +1/0 levels were on average 0.31 eV too low (28%), and its 0/−1 levels 0.13 eV too high (12%). On SiC those of a C adatom over a second-layer C, which may not be the measured centre, were 2.01 eV too high (62%). Against 46 measured levels of main-group defects in bulk crystals, placed in the middle of such stacks' channels, HSE06 gave a value for 43, and was 0.13 eV off on average (7% of the gap). That missed our marks, but beat predicting no change between like cases. Against 24 measured levels of transition metals placed likewise, HSE06 was 0.18 eV off on average (13% of the gap). That passed our check. Against 9 measured levels in insulators, which are less surely assigned, HSE06 gave a value for 7, and was 0.54 eV off on average (8% of the insulator's calculated gap), mostly too low. That missed our marks, but beat predicting no change between like cases. Against 36 measured valence offsets at insulators, HSE06 was 0.73 eV off on average (36% of their size), mostly too low. That missed our marks, but beat predicting no change between like cases. HSE06's isotropic hyperfine couplings were a median of 22% from 9 measured ones. That missed our marks, but beat predicting no change between like cases."], "members": [{"member": "in charge +1, 4.1 Å into the orthorhombic Hf₀.₅Zr₀.₅O₂ from interface 1, orthorhombic Hf₀.₅Zr₀.₅O₂(100) under amorphous SiO₂; in charge −1, 6.1 Å into the orthorhombic Hf₀.₅Zr₀.₅O₂ from interface 1, orthorhombic Hf₀.₅Zr₀.₅O₂(100) under amorphous SiO₂ (started beside O57)", "note": "In charge −1 the atoms ended in different forms in HSE06 and r²SCAN, so part of their difference is one of structure. In HSE06's charge 0 the H is no atom or hydride, but still a proton on an anion, and each electron beyond charge +1 lies on the stack's own atoms beside it.", "HSE06": 3.9, "HISS": 4.56, "TASK": 3.39, "r²SCAN": 3.05}, {"member": "in charge +1, 3.9 Å into the orthorhombic Hf₀.₅Zr₀.₅O₂ from interface 1, orthorhombic Hf₀.₅Zr₀.₅O₂(100) under amorphous SiO₂; in charge −1, 4.2 Å into the orthorhombic Hf₀.₅Zr₀.₅O₂ from interface 1, orthorhombic Hf₀.₅Zr₀.₅O₂(100) under amorphous SiO₂ (started beside O98)", "note": "In HSE06's charge 0 the H is no atom or hydride, but still a proton on an anion, and each electron beyond charge +1 lies on the stack's own atoms beside it.", "HSE06": 3.91, "HISS": 4.56, "TASK": 3.4, "r²SCAN": 3.07}, {"member": "in charge +1, 0.8 Å into the orthorhombic Hf₀.₅Zr₀.₅O₂ from interface 1, orthorhombic Hf₀.₅Zr₀.₅O₂(100) under amorphous SiO₂; in charge −1, 0.7 Å into the amorphous SiO₂ from interface 1, orthorhombic Hf₀.₅Zr₀.₅O₂(100) under amorphous SiO₂ (started beside O121)", "note": "In HSE06's charge 0 the H is no atom or hydride, but still a proton on an anion, and each electron beyond charge +1 lies on the stack's own atoms beside it.", "HSE06": 3.49, "HISS": 4.14, "TASK": 2.86, "r²SCAN": 2.65}, {"member": "in charge +1, 0.7 Å into the amorphous SiO₂ from interface 1, orthorhombic Hf₀.₅Zr₀.₅O₂(100) under amorphous SiO₂; in charge −1, 0.7 Å into the amorphous SiO₂ from interface 1, orthorhombic Hf₀.₅Zr₀.₅O₂(100) under amorphous SiO₂ (started beside O254)", "note": "In HSE06's charge 0 the H is no atom or hydride, but still a proton on an anion, and each electron beyond charge +1 lies on the stack's own atoms beside it.", "HSE06": 4.09, "HISS": 4.8, "TASK": 3.44, "r²SCAN": 3.22}, {"member": "in charge +1, 1.4 Å into the amorphous SiO₂ from interface 1, orthorhombic Hf₀.₅Zr₀.₅O₂(100) under amorphous SiO₂; in charge −1, 0.7 Å into the amorphous SiO₂ from interface 1, orthorhombic Hf₀.₅Zr₀.₅O₂(100) under amorphous SiO₂ (started beside O233)", "note": "In HSE06's charge 0 the H is no atom or hydride, but still a proton on an anion, and each electron beyond charge +1 lies on the stack's own atoms beside it.", "HSE06": 4.04, "HISS": 4.73, "TASK": 3.36, "r²SCAN": 3.18}, {"member": "in charge +1, 1.4 Å into the amorphous SiO₂ from interface 1, orthorhombic Hf₀.₅Zr₀.₅O₂(100) under amorphous SiO₂; in charge −1, 2.5 Å into the amorphous SiO₂ from interface 1, orthorhombic Hf₀.₅Zr₀.₅O₂(100) under amorphous SiO₂ (started beside O145)", "note": "In HSE06's charge 0 the H is no atom or hydride, but still a proton on an anion, and each electron beyond charge +1 lies on the stack's own atoms beside it.", "HSE06": 3.7, "HISS": 4.36, "TASK": 2.95, "r²SCAN": 2.84}, {"member": "in charge +1, 6.4 Å into the amorphous SiO₂ from interface 1, orthorhombic Hf₀.₅Zr₀.₅O₂(100) under amorphous SiO₂; in charge −1, 4.8 Å into the amorphous SiO₂ from interface 2, orthorhombic Hf₀.₅Zr₀.₅O₂(100) over amorphous SiO₂ (started beside O149)", "note": "In HSE06's charge 0 the H is no atom or hydride, but still a proton on an anion, and each electron beyond charge +1 lies on the stack's own atoms beside it.", "HSE06": 4.28, "HISS": 5.04, "TASK": 3.62, "r²SCAN": 3.45}], "agreement": {"margin": 0.05, "HISS against HSE06": {"on_each_member's_sign": {"agree": 7, "disagree": 0}, "on_each_pair's_order": {"agree": 19, "disagree": 0, "too_close_to_tell": 2}, "mean_difference": 0.683, "mean_absolute_difference_as_percent_of_the_mean_size": 17.4, "mean_absolute_difference_in_changes_between_members_as_percent_of_their_mean_size": 14.6}, "TASK against HSE06": {"on_each_member's_sign": {"agree": 7, "disagree": 0}, "on_each_pair's_order": {"agree": 15, "disagree": 0, "too_close_to_tell": 6}, "mean_difference": -0.627, "mean_absolute_difference_as_percent_of_the_mean_size": 16.0, "mean_absolute_difference_in_changes_between_members_as_percent_of_their_mean_size": 33.1}, "r²SCAN against HSE06": {"on_each_member's_sign": {"agree": 7, "disagree": 0}, "on_each_pair's_order": {"agree": 19, "disagree": 0, "too_close_to_tell": 2}, "mean_difference": -0.85, "mean_absolute_difference_as_percent_of_the_mean_size": 21.7, "mean_absolute_difference_in_changes_between_members_as_percent_of_their_mean_size": 5.5}}}, {"quantity": "the formation energy of charge +1, in eV, with atoms exchanged with their elements and the Fermi level at the valence edge of orthorhombic Hf₀.₅Zr₀.₅O₂", "methods_and_checks": ["Plane-wave PAW DFT, with waves that fade out about a cutoff of 510 eV and end at 561, the one k-point (¼, ¼, ¼) and 0.01 eV of Gaussian smearing. The meta-GGA r²SCAN and the screened hybrid HSE06 each relaxed all the atoms, at a fixed lattice. Each cell is a periodic stack of 200 to 350 atoms or so, and a charge's images are corrected for in a model of layered dielectrics. Each charge has the lowest form that a search found near that site with the charge kept at the defect. Where a level lies outside the stack's gap, one of its charges is only metastable, and may lie several eV over a form that gives its carrier to the bands. A layer's band edges are calculated apart, in the same functional on a k-mesh, and lined up by the potential at its inner atoms. They are the bulk material's, and lack a thin layer's confinement, though a monolayer's are those of the lone sheet. A crystal's have r²SCAN's shift from spin–orbit coupling, which nothing else has, and a glass's lie in the tails of its bands. Against 10 measured levels of dangling bonds at Si and SiC under SiO₂, HSE06 was 0.58 eV off on average (28% of the gap). That failed our check, as it did no better between like cases than predicting no change. On Si its +1/0 levels were on average 0.31 eV too low (28%), and its 0/−1 levels 0.13 eV too high (12%). On SiC those of a C adatom over a second-layer C, which may not be the measured centre, were 2.01 eV too high (62%). Against 46 measured levels of main-group defects in bulk crystals, placed in the middle of such stacks' channels, HSE06 gave a value for 43, and was 0.13 eV off on average (7% of the gap). That missed our marks, but beat predicting no change between like cases. Against 24 measured levels of transition metals placed likewise, HSE06 was 0.18 eV off on average (13% of the gap). That passed our check. Against 9 measured levels in insulators, which are less surely assigned, HSE06 gave a value for 7, and was 0.54 eV off on average (8% of the insulator's calculated gap), mostly too low. That missed our marks, but beat predicting no change between like cases. Against 36 measured valence offsets at insulators, HSE06 was 0.73 eV off on average (36% of their size), mostly too low. That missed our marks, but beat predicting no change between like cases. HSE06's isotropic hyperfine couplings were a median of 22% from 9 measured ones. That missed our marks, but beat predicting no change between like cases."], "members": [{"member": "4.1 Å into the orthorhombic Hf₀.₅Zr₀.₅O₂ from interface 1, orthorhombic Hf₀.₅Zr₀.₅O₂(100) under amorphous SiO₂ (started beside O57)", "note": "In charge −1 the atoms ended in different forms in HSE06 and r²SCAN, so part of their difference is one of structure. In HSE06's charge 0 the H is no atom or hydride, but still a proton on an anion, and each electron beyond charge +1 lies on the stack's own atoms beside it.", "HSE06": -2.78, "HISS": -3.39, "r²SCAN": -1.94}, {"member": "3.9 Å into the orthorhombic Hf₀.₅Zr₀.₅O₂ from interface 1, orthorhombic Hf₀.₅Zr₀.₅O₂(100) under amorphous SiO₂ (started beside O98)", "note": "In HSE06's charge 0 the H is no atom or hydride, but still a proton on an anion, and each electron beyond charge +1 lies on the stack's own atoms beside it.", "HSE06": -2.74, "HISS": -3.34, "r²SCAN": -1.92}, {"member": "0.8 Å into the orthorhombic Hf₀.₅Zr₀.₅O₂ from interface 1, orthorhombic Hf₀.₅Zr₀.₅O₂(100) under amorphous SiO₂ (started beside O121)", "note": "In HSE06's charge 0 the H is no atom or hydride, but still a proton on an anion, and each electron beyond charge +1 lies on the stack's own atoms beside it.", "HSE06": -2.68, "HISS": -3.31, "r²SCAN": -1.87}, {"member": "0.7 Å into the amorphous SiO₂ from interface 1, orthorhombic Hf₀.₅Zr₀.₅O₂(100) under amorphous SiO₂ (started beside O254)", "note": "In HSE06's charge 0 the H is no atom or hydride, but still a proton on an anion, and each electron beyond charge +1 lies on the stack's own atoms beside it.", "HSE06": -3.84, "HISS": -4.59, "r²SCAN": -2.98}, {"member": "1.4 Å into the amorphous SiO₂ from interface 1, orthorhombic Hf₀.₅Zr₀.₅O₂(100) under amorphous SiO₂ (started beside O145)", "note": "In HSE06's charge 0 the H is no atom or hydride, but still a proton on an anion, and each electron beyond charge +1 lies on the stack's own atoms beside it.", "HSE06": -3.39, "HISS": -4.04, "r²SCAN": -2.56}, {"member": "1.4 Å into the amorphous SiO₂ from interface 1, orthorhombic Hf₀.₅Zr₀.₅O₂(100) under amorphous SiO₂ (started beside O233)", "note": "In HSE06's charge 0 the H is no atom or hydride, but still a proton on an anion, and each electron beyond charge +1 lies on the stack's own atoms beside it.", "HSE06": -3.75, "HISS": -4.46, "r²SCAN": -2.91}, {"member": "6.4 Å into the amorphous SiO₂ from interface 1, orthorhombic Hf₀.₅Zr₀.₅O₂(100) under amorphous SiO₂ (started beside O149)", "note": "In HSE06's charge 0 the H is no atom or hydride, but still a proton on an anion, and each electron beyond charge +1 lies on the stack's own atoms beside it.", "HSE06": -2.47, "HISS": -3.13, "r²SCAN": -1.66}], "agreement": {"margin": 0.05, "all methods": {"on_each_member's_sign": {"agree": 7, "disagree": 0}, "on_each_pair's_order": {"agree": 19, "disagree": 0, "too_close_to_tell": 2}}, "HISS against HSE06": {"on_each_member's_sign": {"agree": 7, "disagree": 0}, "on_each_pair's_order": {"agree": 19, "disagree": 0, "too_close_to_tell": 2}, "mean_difference": -0.659, "mean_absolute_difference_as_percent_of_the_mean_size": 21.3, "mean_absolute_difference_in_changes_between_members_as_percent_of_their_mean_size": 9.9}, "r²SCAN against HSE06": {"on_each_member's_sign": {"agree": 7, "disagree": 0}, "on_each_pair's_order": {"agree": 19, "disagree": 0, "too_close_to_tell": 2}, "mean_difference": 0.83, "mean_absolute_difference_as_percent_of_the_mean_size": 26.8, "mean_absolute_difference_in_changes_between_members_as_percent_of_their_mean_size": 3.3}}}]}